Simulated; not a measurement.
{"formula": "SrCu4P3", "space_group": "P4/mmm", "property": "optical response and colour of a metal", "method": {"name": "r²SCAN", "program": "dft", "known_error": "In our tests on 21 metals, its reflectance near 633 nm missed the measured one by 4 percentage points in the median, but by 19 to 28 in copper, TiN and AuAl₂, and in an earlier test by 38 in VN."}, "notes": ["The spectrum is that of independent particles, without local fields or spin–orbit coupling. The free electrons' damping isn't calculated, but taken as 0.1 eV. The transitions between bands are smeared by 0.1 eV, and their lifetimes, which would smooth peaks and dips, are left out.", "A reflectance is a flat surface's at normal incidence, and the colour is that of its mirror reflection in daylight. They and ε are means over polarisations. The film is free-standing and has that mean ε, and the sunlight is AM1.5G. The sphere is far smaller than the wavelength, and a value for a range is a mean over photon energy.", "r²SCAN puts the filled d bands of Cu too high, so any transitions from them begin too low, in a true metal by some tenths of an eV.", "The lowest plasmon is taken as the first energy at which ε₁ rises through zero with an ε₂ under 2, or under 5 if that zero is sharp. The strongest peak of energy loss can lie far higher. Over 8 eV ε₁ often grazes zero, so the plasmon can be many eV wide, and another zero could have counted. Its energy hasn't been tested against measurement."], "values": {"unscreened_plasma_energy_of_free_electrons_eV": 4.19, "polarisation_of_plasmon_and_onset": "none, as they are those of the mean ε", "lowest_plasmon_eV": 16.48, "interband_onset_eV": null, "reflectance_percent": {"450 nm": 43, "550 nm": 34, "633 nm": 30, "650 nm": 30}, "permittivity_at_633_nm": {"ε1": 8.1, "ε2": 6.7}, "interband_ε2": {"0.5 eV": 18, "0.75 eV": 14, "1 eV": 7.1, "1.25 eV": 4.8, "1.5 eV": 4.9, "2 eV": 6.7, "3 eV": 15, "5 eV": 8.7}, "colour_CIELAB": {"L*": 65, "a*": 1, "b*": -11, "C*": 11}, "sunlight_absorbed_by_an_opaque_piece_percent": 57, "daylight_through_a_10_nm_film_percent": 43, "width_of_hyperbolic_range_eV": 0.0, "absorption_of_a_small_sphere_in_water_um2_per_um3": {"400 to 700 nm": 9.3, "700 to 1350 nm": 13}, "mean_interband_ε2_from_800_to_2500_nm": 8.9}, "structure": {"cell": {"a": 4.068, "c": 7.412}, "sites": [["Sr", "1a", 0, 0, 0], ["Cu", "4i", 0, 0.5, 0.3276], ["P", "1b", 0, 0, 0.5], ["P", "2h", 0.5, 0.5, 0.1552]], "relaxed_in": "r²SCAN", "starting_structure": "a calculated one from the Alexandria database"}, "ground_state": {"method": "r²SCAN", "program": "dft", "energy_above_hull_meV_per_atom": 9, "magnetic_order": "none"}, "notes_on_the_results": {"notes": ["The mean ε₁ first rises through zero at 1.30 eV, but with an ε₂ of 6.0 that is too damped to count as a plasmon. The lowest zero that is sharp, or has little loss, is the plasmon at 16.48 eV.", "Up to 8 eV, the mean ε₂ of the transitions between bands has local peaks of 16 at 2.9 eV and 8.1 at 6.9 eV. It is already over 1 at 0.3 eV, the lowest energy that is looked at, so no onset is given. A clear window, in which it stays under 1 just above the plasmon, is looked for only where the plasmon lies under 5 eV.", "At 633 nm, depending on the polarisation, it reflects 27% across c and 36% along c, a contrast of 9 points.", "Between 0.5 and 5 eV, a small sphere of it in water absorbs with its most prominent peak at 1.21 eV, where its cross-section for each volume is 25 μm² per μm³ and ε is −3.4 + 4.3i for the polarisation that absorbs most. By 5 eV that cross-section has risen further, to 54. The sphere's plasmon needs ε₁ near −3.5 and a small ε₂.", "From 4.68 eV to 5.05 eV, ε₁ is negative for one polarisation and positive for another, and that is the widest of several such stretches. But to count as hyperbolic it has to be larger in size than ε₂ in both, and no such range is 0.05 eV wide. Within that stretch it comes nearest at 4.92 eV, where ε is −0.48 + 9.2i across c and 0.38 + 8.3i along c."]}, "run_times": {"this_property": ["r²SCAN single point with independent-particle optics (8 atoms, 486 k-points, 94 bands, k·p interpolation between the k-points): 50 s on 4 vCPUs (AMD EPYC)."]}}